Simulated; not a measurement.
{"film": "amorphous In–Ga–Zn oxide (In:Ga:Zn = 1:3:6)", "defect": "one H in an oxygen vacancy", "method": "Plane-wave PAW DFT in VASP 6.6.1, with the potentials In_d, Ga_d_GW, Zn, O and H, at 450 eV, in a periodic amorphous cell of about 72 metal atoms, made self-consistent at the one k-point (¼, ¼, ¼). Each run begins with a rough one in PBEsol, which in a charged cell gives a BRMIX warning, as it starts from neutral atoms. Every run is a single point at a structure that r²SCAN relaxed in our DFT code, in a cell that a learned potential had quenched. A defect's structure is a minimum from a search about one site. It needn't be the lowest there, nor its charge the stable one. The cell has one defect for about 100 O, and a uniform background cancels any charge. Its O are matched to the perfect film's by the least movement, which also names any vacant site, and a distance from the defect is from the nearest of that site and its H. r²SCAN and LAK are meta-GGAs, and HSE06 is a screened hybrid. A quadrupole coupling, as NMR sees it, is C_Q = eQV_zz/h, where V_zz is the largest principal value in size of the electric field gradient at the nucleus, with the atoms at rest and no spin. η is that tensor's asymmetry, from 0 to 1, and near 1 the sign of C_Q means little. Q is 2.85783 for ²H, −25.58 for ¹⁷O, 772 for ¹¹⁵In, 107 for ⁷¹Ga and 122 for ⁶⁷Zn, in mb (Pyykkö, Mol. Phys. 116, 1328, 2018), the last good to 8%. The cores are frozen, so their polarisation is left out. The atoms described are any H, any hydroxyl's O, the nearest metal to any H on metal and, where electrons are trapped, the nearby metal or pair of metals whose spheres gain most s electrons in r²SCAN. Beside an H, those must also match the metals that hold the electrons in our DFT code. If that leaves no O or no metal, the most changed one is added, which is that within 4 Å whose 1s level the defect moves most, up or down. In, Ga and Zn count as bonded to O within 2.65, 2.35 and 2.5 Å, and to H within 2.45, 2.2 and 2.25, and H to O within 1.3.", "film's_making": "The film is modelled by 8 cubic, periodic and stoichiometric cells of 154 atoms, with no surface and no hydrogen of their own. A learned potential cooled each from a melt, at 10 K/ps from 1,900 to 700 K, at no pressure. r²SCAN relaxed the cells to zero pressure, though a cube keeps a shear stress of about 1 GPa, and aged them: it put a vacancy (neutral, and +2) or a proton at each O, or a hydride beside each metal atom, relaxed, undid that and relaxed again, and kept any form that was over 0.04 eV lower with no O–O or metal–metal bond. A wider search can still find lower ones. A sputtered or ALD film isn't made so, and its structure may differ.", "known_errors": "Against PySCF's r²SCAN with all electrons in 11 small molecules, the gradients at In, Ga and Zn were on average 10 to 12% too small with the usual potentials, and 2 to 4% with semicore ones, which free the next s and p shells. With either they were about 4% too small at O, and 3% too large at H. In four cells of amorphous InGaZnO₄, semicore potentials raised In's by 10%, Ga's by 9% and Zn's by 4%. No value here is corrected for that. In five defects' cells with the usual potentials, a cutoff of 600 eV or four k-points moved an element's in r²SCAN by under 1% on average. No larger cell was tried, and no second code has repeated a film.", "lab_check": "Against seven measured couplings of Zn, Ga and O in crystalline oxides and hydroxides, r²SCAN's median miss was 20%, which misses our bar of 15%, LAK's 20% and HSE06's 18%. r²SCAN's were 20 to 26% too small at three Ga, 43% at the one Zn, and up to 17% too large at three O. With semicore potentials, which we tried afterwards, its median miss was 18%. We found none at In or H, or in a film.", "series": "Quadrupole couplings: single H atoms in oxygen vacancies in amorphous In–Ga–Zn oxide (In:Ga:Zn = 1:3:6)", "cell": {"name": "cell 3, site 112", "atoms_with_no_defect": "In7 Ga21 Zn42 O84", "side_Å": 12.53, "film's_density_g/cm³": 5.44}, "charge": "+1", "hydrogen_is": "H on metal", "metals_about_the_vacant_site_in_the_perfect_film": "GaZn3", "atoms_within_4_Å_of_the_defect_or_described_below,_by_their_numbers_in_this_cell,_xyz_in_Å": "the vacant site: -0.46 -0.37 -0.35; H 153: 0.00 0.00 0.00; Zn 42: -0.14 -1.53 0.89; Zn 54: 0.57 0.39 -1.70; Zn 68: -0.72 1.32 1.06; O 104: -1.21 0.22 -2.65; O 149: -2.02 -2.01 1.14; Ga 17: -1.97 -1.49 -2.52; Zn 29: -3.18 -0.48 0.60; O 118: 1.10 -2.80 0.30; O 86: -1.61 2.48 -0.19; O 109: 2.15 -0.64 -2.04; O 120: 0.42 1.75 2.48; O 141: -2.27 0.62 1.99; O 87: 0.17 -1.26 2.82; O 95: -3.36 -1.16 -1.37; Zn 62: -2.27 1.82 -1.92; O 85: 0.66 2.32 -2.21; O 83: -0.96 -2.99 -2.27; O 79: 2.86 1.80 -0.57; Zn 66: 1.29 0.29 3.28; Ga 25: 3.45 0.13 -0.99; O 121: 3.57 -0.96 0.55; Zn 34: 0.44 -4.05 -0.92; In 1: -1.97 -1.12 3.18; Ga 11: 2.81 -2.69 0.84; Zn 30: -0.42 3.77 -1.25", "nuclei": [{"nucleus": "²H of atom 153", "is": "an H on metal", "neighbours_(and_how_many_O_each_metal_has)": "Zn at 1.77 Å (3 O), Zn at 1.84 Å (3 O), Zn at 1.84 Å (3 O); nearest O at 2.92 and 2.97 Å", "C_Q_MHz": {"r²SCAN": -0.04, "LAK": -0.041, "HSE06": -0.043}, "η": {"r²SCAN": 0.54, "LAK": 0.55, "HSE06": 0.54}}, {"nucleus": "¹⁷O of atom 104", "is": "the most changed O within 4 Å", "neighbours_(and_how_many_O_each_metal_has)": "Ga at 1.88 Å (4 O), Zn at 2.03 Å (3 O), Zn at 2.06 Å (4 O), Zn at 2.34 Å (5 O)", "from_the_defect_Å": 2.49, "in_the_perfect_film": "Ga at 1.90 Å (4 O), Zn at 1.99 Å (4 O), Zn at 2.05 Å (5 O), Zn at 2.21 Å (4 O)", "moved_from_there_Å": 0.27, "in_the_perfect_film_in_r²SCAN": {"C_Q_MHz": 4.65, "η": 0.8}, "C_Q_MHz": {"r²SCAN": -4.37, "LAK": -4.19, "HSE06": -4.55}, "η": {"r²SCAN": 0.71, "LAK": 0.71, "HSE06": 0.69}}, {"nucleus": "⁶⁷Zn of atom 42", "is": "the nearest metal to an H on metal", "neighbours": "O at 1.87, 1.96 and 1.98 Å; H at 1.77 Å; nearest metal Zn at 2.91 Å", "from_the_defect_Å": 1.72, "in_the_perfect_film": "O at 1.88, 1.96, 1.96 and 2.02 Å; nearest metal In at 2.94 Å", "moved_from_there_Å": 0.3, "in_the_perfect_film_in_r²SCAN": {"C_Q_MHz": 20.7, "η": 0.9}, "C_Q_MHz": {"r²SCAN": -18.4, "LAK": -18.4, "HSE06": -19.0}, "η": {"r²SCAN": 0.28, "LAK": 0.26, "HSE06": 0.26}}], "other_atoms_within_4_Å": {"columns": "the atom (and its neighbours), its distance from the defect in Å, C_Q in MHz in the perfect film in r²SCAN, the same here in r²SCAN, LAK and HSE06, and η here in r²SCAN", "rows": ["Zn 54 (3 O and 1 H, was 4 O) 1.84 33.9 -21.0 -21.2 -21.8 0.82", "Zn 68 (3 O and 1 H, was 4 O) 1.84 15.1 23.5 23.4 -24.0 0.97", "O 149 (InZn3) 2.71 2.31 1.56 1.50 1.55 0.56", "Ga 17 (4 O) 2.88 18.2 37.7 38.1 39.5 0.51", "Zn 29 (4 O, was 5 O) 2.88 29.3 45.1 46.2 45.4 0.28", "O 118 (GaZn2) 2.96 4.98 5.55 5.15 5.73 0.33", "O 86 (Zn4) 2.97 -1.80 1.77 1.71 1.81 0.74", "O 109 (GaZn2) 3.03 5.31 5.59 5.23 5.75 0.08", "O 120 (Zn3) 3.06 5.01 4.76 4.40 4.93 0.31", "O 141 (InZn3) 3.08 1.79 2.15 2.06 2.23 0.44", "O 87 (InZn3) 3.09 -1.80 -1.88 -1.72 -2.05 0.94", "O 95 (InGa2Zn) 3.17 3.26 3.63 3.44 3.79 0.52", "Zn 62 (4 O) 3.25 18.2 20.7 21.3 21.0 0.60", "O 85 (GaZn3) 3.28 2.51 -2.89 -2.77 -3.00 0.59", "O 83 (GaZn3) 3.29 -4.39 -4.19 -3.99 -4.36 0.61", "O 79 (Ga2Zn) 3.43 4.59 4.48 4.17 4.63 0.21", "Zn 66 (4 O, was 3 O) 3.53 57.6 36.4 37.0 37.1 0.20", "Ga 25 (4 O) 3.59 14.3 11.6 11.6 12.1 0.14", "O 121 (Ga3) 3.74 5.63 5.79 5.43 6.00 0.30", "Zn 34 (4 O) 3.83 -36.7 35.8 36.2 36.5 0.89", "In 1 (6 O, was 5 O) 3.90 258 206 205 216 0.17", "Ga 11 (4 O) 3.98 -18.9 -18.1 -18.0 -18.9 0.28", "Zn 30 (4 O) 3.99 -15.8 -17.8 -17.9 -18.8 0.30"]}, "run_times": ["r²SCAN ground state, with core levels and field gradients, in VASP, 2 runs (154 atoms): 336 to 355 s each on 16 vCPUs (AMD EPYC).", "LAK ground state, with core levels and field gradients, in VASP (154 atoms): 515 s on 16 vCPUs (Intel Xeon).", "HSE06 ground state, with core levels and field gradients, in VASP (154 atoms): 3,194 s on 16 vCPUs (Intel Xeon)."]}